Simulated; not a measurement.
{"formula": "Ru2VGa", "space_group": "Fm-3m", "property": "relaxed structure and formation energy", "method": {"name": "r²SCAN", "program": "dft", "known_error": "On alloys and other crystals with few anions or none in our tests, it missed measured formation enthalpies by 0.05 eV per atom and volumes by 1.5% on average."}, "notes": ["A learned potential took the relaxation's first steps, and DFT finished it. No distortion of lower symmetry was looked for, except any that an order of spins or orbitals brings, so the crystal may be unstable against one.", "The hull is built from a list of measured and predicted phases of these elements, in the same method. Most of those were relaxed by a learned potential and then loosely by DFT, which in a few left the potential's cell as it was.", "In our tests the cohesive energies of 22 transition metals missed by 0.4 eV per atom on average, and a compound carries its elements' errors in proportion.", "The states at the Fermi level are averaged over about 0.1 eV.", "The formation energy is relative to hcp Ru, bcc V and α-Ga.", "Our list of phases has no other structure of this formula, so none was compared.", "The relaxed crystal is itself among the listed phases, one from the Materials Project."], "values": {"formation_energy_eV_per_atom": -0.554, "energy_above_hull_meV_per_atom": 0, "cohesive_energy_eV_per_atom": 5.58, "band_gap_eV": 0.0, "states_at_fermi_level_per_eV_per_atom": 0.13, "unenhanced_sommerfeld_coefficient_mJ_per_K2_per_mol_of_atoms": 0.31, "density_g_per_cm3": 10.06, "volume_Å3_per_atom": 13.32, "magnetic_order": "none", "dimensions_of_bonding": 3, "is_polar": false, "nearest_neighbours_Å": {"Ru–Ga": 2.59, "Ru–V": 2.59}, "neighbours": {"Ru": "4 V at 2.59 Å, 4 Ga at 2.59 Å and 6 Ru at 2.99 Å", "V": "8 Ru at 2.59 Å and 6 Ga at 2.99 Å", "Ga": "8 Ru at 2.59 Å and 6 V at 2.99 Å"}, "lowest_mixture_of_other_formulas": [{"formula": "VRu4Ga3", "space_group": "I4/mmm", "share_of_atoms": 0.667, "formation_energy_eV_per_atom": -0.449, "structure_is_from": "Alexandria"}, {"formula": "V5Ru3", "space_group": "Cmmm", "share_of_atoms": 0.167, "formation_energy_eV_per_atom": -0.367, "structure_is_from": "Alexandria"}, {"formula": "V3Ru5", "space_group": "Pbam", "share_of_atoms": 0.167, "formation_energy_eV_per_atom": -0.29, "structure_is_by_analogy": true}], "energy_above_that_mixture_meV_per_atom": -145}, "structure": {"cell": {"a": 5.973}, "sites": [["Ru", "8c", 0.25, 0.25, 0.25], ["V", "4a", 0, 0, 0], ["Ga", "4b", 0.5, 0.5, 0.5]], "relaxed_in": "r²SCAN", "before_relaxation": {"source": "a calculated one from the Materials Cloud three-dimensional crystals database, as copied in the data set Massive Atomic Diversity", "space_group": "Fm-3m", "cell": {"a": 5.944}, "sites": [["Ru", "8c", 0.25, 0.25, 0.25], ["V", "4a", 0, 0, 0], ["Ga", "4b", 0.5, 0.5, 0.5]]}}, "notes_on_the_results": {"notes": ["No lower state came from starting with parallel spins.", "Its electrons could fill whole bands, but these overlap the next by at least 0.71 eV."]}, "run_times": {"relaxation_and_ground_state": ["r²SCAN single point, 4 runs (4 atoms): from 1 s (9×9×9 k-mesh, light settings) to 9 s (6×6×6 k-mesh, spin-polarised) on 4 vCPUs (AMD EPYC), summing to 20 s.", "r²SCAN relaxation, 2 runs (4 atoms, 4 steps): 5 s (9×9×9 k-mesh) and 14 s (16×16×16 k-mesh) on 4 vCPUs (AMD EPYC).", "r²SCAN single point with band energies (4 atoms, 9×9×9 k-mesh, bands at 145 k-points): 4 s on 4 vCPUs (AMD EPYC).", "Together these used 2.9 vCPU-minutes."]}}